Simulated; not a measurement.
{"formula": "Cu2MoSe4", "space_group": "P-42m", "property": "lattice thermal conductivity", "of": {"temperature_K": 600}, "method": {"name": "the phonons' Boltzmann equation with three-phonon, four-phonon and isotope scattering, and wave-like tunnelling between branches, on forces from r²SCAN+rVV10", "program": "The DFT code, phono3py 4.13 and FourPhonon 1.3, with our own scripts for the force constants", "known_error": "In our test of r²SCAN+rVV10 near 300 K on 14 crystals of layers or chains, and none of molecules, it was typically a factor of 1.4 from the measured value, and mostly too high."}, "notes": ["The crystal is taken as perfectly ordered, and any mixing of its elements on one kind of site, as in a solid solution, would usually lower the conductivity, and greatly if their masses differ widely.", "The conductivity is a mean over directions, for the perfect lattice as it is at 0 K, whether or not that survives to this temperature.", "The force constants were fitted to the forces in 148 randomly displaced supercells, with Born charges found by perturbation theory with r²SCAN.", "Across weak bonds the value is the least sure: in three layered crystals, other random supercells moved it by 11 to 24%, and the ratio of the best direction to the worst by up to 37%.", "The strongest bonds set the cubic forces' share, which says little of a loosely held atom.", "The carriers' medians are weighted by the heat that each mode carries, and that of the free path needn't be the product of the other two. These medians follow whichever modes still carry the heat, so more scattering can raise them.", "The carriers' speed along a direction is only its part that way, and the figures that name no direction are of the mean.", "Branches are counted from the lowest at each wavevector.", "The phonons' mesh has 1,331 wavevectors, and a listed mode's share of the heat is that of all its equivalent wavevectors together. The modes nearest Γ also stand for the longer waves that the mesh misses, so their shares, and those of the lowest frequencies, depend on the mesh. The four-phonon rates are sampled at random, so the lifetime and share of a mode that is scattered mostly that way can be far off.", "Tunnelling between branches is in the conductivity, and is left out of the shares of the heat and of the medians.", "Wavevectors q are in the reciprocal axes of the conventional cell.", "The remaining notes are on the crystal's structure and ground state.", "r²SCAN+rVV10 puts Cu's and Ag's filled d levels too high, so such a compound's gap is typically 0.6 to 1.1 eV too narrow, and can close."], "structure": {"cell": {"a": 5.497, "c": 5.48}, "sites": [["Cu", "2e", 0.5, 0, 0], ["Mo", "1a", 0, 0, 0], ["Se", "4n", 0.2441, 0.2441, 0.2566]], "relaxed_in": "r²SCAN+rVV10", "starting_structure": "a calculated one from the Alexandria database"}, "values": {"conductivity_W_per_m_K": 2.3, "conductivity_by_axis_W_per_m_K": {"a": 3.1, "b": 3.1, "c": 0.58}, "isotopically_pure_conductivity_W_per_m_K": 2.3, "conductivity_in_100_nm_grains_W_per_m_K": 1.7, "conductivity_by_axis_within_one_100_nm_grain_W_per_m_K": {"a": 2.4, "b": 2.4, "c": 0.42}, "frequency_below_which_heat_is_carried_in_100_nm_grains_cm-1": {"50%": 46, "90%": 98}, "percent_of_heat_by_the_lowest_three_branches_in_100_nm_grains": 72, "lattice_thermal_diffusivity_mm2_per_s": 1.3, "isochoric_heat_capacity_MJ_per_m3_K": 1.72, "heat_carriers": {"median_free_path_nm": 22, "median_speed_km_per_s": 1.8, "median_lifetime_ps": 9.5, "percent_of_heat_capacity_that_carries_half_the_heat": 1.7}, "heat_carriers_along_the_best_direction": {"median_speed_km_per_s": 1.6, "median_lifetime_ps": 9.4, "percent_of_heat_capacity_that_carries_half_the_heat": 1.1}, "heat_carriers_along_the_worst_direction": {"median_speed_km_per_s": 1.2, "median_lifetime_ps": 17, "percent_of_heat_capacity_that_carries_half_the_heat": 0.26}, "frequency_below_which_heat_is_carried_cm-1": {"50%": 41, "90%": 90}, "percent_of_heat_by_frequency_cm-1": {"0 to 20": 10, "20 to 40": 40, "40 to 60": 27, "60 to 80": 10, "80 to 100": 7, "100 to 120": 2, "over 120": 5}, "percent_of_heat_by_branch": {"1": 15, "2": 28, "3": 34, "4": 5, "5": 5, "6": 5, "7 to 21": 7}, "modes_that_carry_the_most_heat": [{"branch": 3, "at": "q = (1/11, 0, 1/11)", "equivalent_wavevectors": 8, "frequency_cm-1": 25, "speed_km_per_s": 3.8, "lifetime_ps": 22, "percent_of_heat": 3.6}, {"branch": 3, "at": "q = (1/11, 1/11, 1/11)", "equivalent_wavevectors": 8, "frequency_cm-1": 30, "speed_km_per_s": 3.4, "lifetime_ps": 28, "percent_of_heat": 3.2}, {"branch": 3, "at": "q = (1/11, 0, 0)", "equivalent_wavevectors": 4, "frequency_cm-1": 23, "speed_km_per_s": 4.1, "lifetime_ps": 29, "percent_of_heat": 3.1}, {"branch": 3, "at": "q = (1/11, 1/11, 0)", "equivalent_wavevectors": 4, "frequency_cm-1": 29, "speed_km_per_s": 3.5, "lifetime_ps": 41, "percent_of_heat": 2.9}, {"branch": 2, "at": "q = (2/11, 1/11, 1/11)", "equivalent_wavevectors": 16, "frequency_cm-1": 30, "speed_km_per_s": 2.5, "lifetime_ps": 20, "percent_of_heat": 2.1}, {"branch": 2, "at": "q = (1/11, 0, 0)", "equivalent_wavevectors": 4, "frequency_cm-1": 10, "speed_km_per_s": 1.8, "lifetime_ps": 88, "percent_of_heat": 1.9}, {"branch": 3, "at": "q = (2/11, 1/11, 1/11)", "equivalent_wavevectors": 16, "frequency_cm-1": 47, "speed_km_per_s": 3.3, "lifetime_ps": 9.5, "percent_of_heat": 1.8}, {"branch": 3, "at": "q = (2/11, 1/11, 2/11)", "equivalent_wavevectors": 16, "frequency_cm-1": 49, "speed_km_per_s": 3.1, "lifetime_ps": 9.0, "percent_of_heat": 1.4}], "heat_capacity_weighted_anharmonic_linewidth_percent_of_frequency": 3.4, "that_linewidth_without_four_phonon_scattering_percent": 1.5, "cubic_forces_at_classical_thermal_displacements_percent_of_harmonic": 25, "four_phonon_percent_of_heat_carrying_phonons_scattering": 19, "tunnelling_percent_of_conductivity": 5}, "ground_state": {"method": "r²SCAN+rVV10", "program": "dft", "energy_above_hull_meV_per_atom": 45, "magnetic_order": "none"}, "notes_on_the_results": {"notes": ["The conductivity would be 27% higher without four-phonon scattering, and 3% lower in the relaxation-time approximation.", "Our own correction for the longest sound waves, which phono3py's mesh samples poorly, gives 8% of the conductivity.", "The grains' walls are taken to scatter every phonon. The conductivity in grains includes 0.11 W/(m K) of tunnelling, which was calculated again with the walls' scattering added to the modes' widths. The values by axis within one grain include tunnelling.", "Tunnelling isn't calculated again for the mean values without four-phonon scattering and with one isotope of each element, but is held at 0.11 W/(m K).", "By the fitted force constants, the lowest optical mode at Γ is 77 cm⁻¹, with 70% of its kinetic energy on Se and 29% on Cu; and the lowest mode of the waves that double the cell, at Z, is 26 cm⁻¹, moving the atoms mostly perpendicular to c, with 57% of its kinetic energy on Se, 25% on Cu and 17% on Mo. Under 40 cm⁻¹ the fit can be off by tens of cm⁻¹, and can hide a weak instability. A mode can be low because its atoms are heavy, so these shares needn't show which atom is held most loosely.", "A separate calculation of its harmonic spectrum, by frozen waves, found no imaginary mode at its own wavevectors.", "The remaining notes are on the crystal's structure and ground state.", "Another structure of this formula, one built by analogy with a form of Cu₂WSe₄, in space group I-42m, lies 8 meV per atom below the crystal."]}, "run_times": {"this_property": ["Drawing of randomly displaced supercells: 1 s on 4 vCPUs (Intel Xeon).", "r²SCAN+rVV10 single point, 110 runs: from 7 s to 30 s (both of those: 28 atoms, 12 k-points) on 16 vCPUs, summing to 22 min.", "r²SCAN+rVV10 single point, 42 runs: from 15 s (21 atoms, 9 k-points) to 31 s (21 atoms, 18 k-points) on 4 vCPUs, summing to 17 min.", "r²SCAN DFPT permittivity and Born charges with their ground state (7 atoms, 128 k-points, further k-points of its own for the field's response): 18 s on 16 vCPUs (AMD EPYC).", "phono3py and FourPhonon, phonon Boltzmann transport with three-phonon scattering and randomly sampled four-phonon processes, after a fit of force constants to given forces (7 atoms, 1,331 three-phonon q-points): 2.6 min on 16 vCPUs (AMD EPYC).", "Together these used 7.7 vCPU-hours."]}}